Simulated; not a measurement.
{"formula": "UP2S6", "space_group": "P4_2/m", "property": "magnetic ordering temperature, exchange couplings and magnons", "method": {"name": "r²SCAN+rVV10 fit to collinear orders' energies, with a classical Monte Carlo", "program": "The DFT code and UppASD 6.0.2", "known_error": "Our tests had too few crystals with such spins to give its error."}, "notes": ["These values belong to the calculated collinear order, which may well not be the real one, and another order would have others.", "The couplings are from the energies of collinear orders, with the relaxed crystal held. 12 runs were made, in cells of up to 36 atoms. The k-meshes have 24 to 36 points.", "The Curie–Weiss temperature is much rougher than an ordering temperature, and can have the wrong sign where couplings compete.", "With the same couplings, quantum spins S would have mean-field and Curie–Weiss temperatures (S + 1)/S times as large as these classical ones.", "The remaining notes are on the crystal's structure and ground state.", "A partly filled 5f shell has several states in r²SCAN, and a calculation can end in one that is up to 0.1 eV per atom above the lowest, with another gap and another ranking of the magnetic orders.", "The ground state's moments on uranium are the spins alone, without the orbital moments that spin–orbit coupling brings. The real moments on uranium, and their order, may be quite different, or they may vanish.", "r²SCAN puts the filled 5f levels of uranium too high and the empty ones too low, so the real gap may be much wider than r²SCAN's.", "The ground state's two gaps alone don't show whether spin–orbit coupling has inverted the bands.", "With spin–orbit coupling a gap in r²SCAN+rVV10 is usually too narrow, unless the bands are inverted, so it needn't be nearer the real one than the gap without.", "r²SCAN+rVV10 can choose the wrong magnetic order, or give one to a crystal that really has none."], "caution": "Some of these results are doubtful; see the notes after them.", "structure": {"cell": {"a": 6.825, "c": 9.769}, "sites": [["U", "2e", 0, 0, 0.25], ["P", "4j", 0.0597, 0.3467, 0], ["S", "4j", 0.1831, 0.8271, 0], ["S", "8k", 0.218, 0.3203, 0.1731]], "relaxed_in": "r²SCAN+rVV10", "starting_structure": "a calculated one from the Materials Project"}, "values": {"curie_temperature_K": null}, "ground_state": {"method": "r²SCAN+rVV10", "program": "dft", "energy_above_hull_meV_per_atom": 0, "magnetic_order": "ferromagnetic"}, "notes_on_the_results": {"notes": ["The fit is too poor for any of the figures below to be given as a value. Such a misfit comes from couplings of more than two spins, from orbitals that are filled differently in different orders, or from longer couplings than could be fitted.", "They are fitted to E = −Σ J e·e over pairs of unit vectors, so a positive J favours parallel spins. There are 4 couplings, out to 8.4 Å, which take in those of longer bonds. Of the couplings, 1 is too small to tell from none, and taken as none. The fit misses the energies by 33 meV per spin, where those energies span 270 meV per spin. The spins are U 2.0 μB, by the orders' net moments. Spin–orbit coupling is left out, and the functional describes the f moments of U badly, so what follows may be far from the truth.", "The chief couplings in meV, each with the first atom's number of such neighbours: U–U −63.0 (2 at 4.88 Å), +27.5 (4 at 6.83 Å), +26.6 (4 at 8.39 Å).", "All of one atom's couplings add up to: U +90.4 meV.", "Cooled in UppASD, the model ends in another collinear order, 19 meV per spin below this order. That gain is 30.1% of the cooled state's energy. In that state the U–U pairs at 4.88 Å that are parallel in this order have a mean cosine of −1.00, and the U–U pairs at 8.39 Å that are parallel in this order have a mean cosine of −1.00. The gain is under twice what the fit misses its own energies by, so it doesn't show which state is really lower.", "In a classical Monte Carlo (UppASD) the cooled state orders at 90 K, against 500 K in mean field. That state isn't the collinear order that was calculated. The order's stiffness depends on distant couplings, which stand in for all longer ones, so the Monte Carlo's figure is rough. The Curie–Weiss temperature is +350 K."]}, "run_times": {"this_property": ["r²SCAN+rVV10 single point, 12 runs (spin-polarised): from 25 s (18 atoms, 36 k-points) to 5.0 min (36 atoms, 24 k-points) on 16 vCPUs (AMD EPYC), summing to 18 min.", "UppASD, classical Heisenberg Monte Carlo temperature scan with the model's ground state (2 spins and 10 couplings per cell, supercells of some thousands of spins): 28 s on 16 vCPUs (AMD EPYC).", "Together these used 4.8 vCPU-hours."]}}